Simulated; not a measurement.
{"formula": "ZrO2", "space_group": "Pca2_1", "property": "point defect", "of": {"defect": "N on O's site", "site": ["O", "4a", 0.1342, 0.4323, 0.3582]}, "method": {"name": "HSE06 supercell at one k-point, with the atoms relaxed from where r²SCAN left them after a search in PBEsol, and corrected for its size, with r²SCAN's changes of energy in a larger supercell of 192 atoms", "program": "VASP 6.6.1, with our DFT code for the band gap and the permittivities, and pydefect 0.10.1 for the correction", "known_error": "Only two deep acceptors' levels were checked, which were 0.06 and 0.13 eV deeper than measured; those tests had no larger supercell and no relaxation in the hybrid."}, "notes": ["The remaining notes are on the crystal's structure and ground state.", "The gap in r²SCAN is typically 20 to 30% too narrow, by our tests."], "caution": "Some of these results are doubtful; see the notes after them.", "values": {"host_band_gap_eV": 5.51, "stable_charges": [3, 2, 1, 0, -1], "further_charges_may_be_stable": true, "transition_levels": [{"charges": "+3/+2", "above_valence_band_eV": 1.73, "below_conduction_band_eV": 3.78}, {"charges": "+2/+1", "above_valence_band_eV": 1.79, "below_conduction_band_eV": 3.72}, {"charges": "+1/0", "above_valence_band_eV": 1.98, "below_conduction_band_eV": 3.52}, {"charges": "0/-1", "above_valence_band_eV": 2.18, "below_conduction_band_eV": 3.32}], "capture_of_a_carrier": {"charge_before": 0, "captures": "electron", "zero_phonon_line_eV": 3.32, "relaxation_energy_eV": 1.2, "mean_phonon_energy_meV": 55, "huang_rhys_factor": 21.8, "classical_barrier_to_nonradiative_capture_eV": 0.94, "emission_peak_if_radiative_eV": 2.12, "emission_width_at_300_K_eV": 0.68}}, "structure": {"cell": {"a": 5.287, "b": 5.073, "c": 5.098}, "sites": [["Zr", "4a", 0.0306, 0.2336, 0], ["O", "4a", 0.1342, 0.4323, 0.3582], ["O", "4a", 0.2294, 0.9637, 0.7512]], "relaxed_in": "r²SCAN", "starting_structure": "a calculated one from the Materials Project"}, "ground_state": {"method": "r²SCAN", "program": "our DFT code", "energy_above_hull_meV_per_atom": 17, "magnetic_order": "none"}, "notes_on_the_results": {"notes": ["Charges from +3 to −1 were calculated, in a supercell of 96 atoms whose images lie 10.6 Å apart. There, at one mean-value k-point, away from Γ, VASP relaxed 64 defect structures with PBEsol, and then, with r²SCAN, the best at each charge that the defect held. A relaxation stops, often at its first step in the second functional, once it is predicted to gain under 4 meV more in the first or 8 meV in the second, and that gain is counted. One that runs out of steps may have up to 50 meV left. The size correction (after Kumagai and Oba) uses a static permittivity of 22 to 28 by axis. Each of two sites of O had its own search through the charges. The numbers here are for the site O1, on which the defect costs least in r²SCAN, to within 0.05 eV, at a charge of 0.", "VASP then relaxed the perfect cell and five of the defect's structures in HSE06, on the same lattice. The perfect cell's atoms moved by up to 0.02 Å, which gained 0.04 eV, and the defect's structures were given the same moves beforehand. The valence-band top is the perfect cell's highest level, moved by r²SCAN's step from its k-point to the true top. The gap of 5.51 eV is HSE06's by our DFT code on r²SCAN's structure, plus the 0.01 eV by which relaxing widened it at the cell's k-point.", "With r²SCAN, VASP also relaxed the states that are stable or nearly so in a larger supercell, of 192 atoms whose images lie 14.4 Å apart, and corrected them likewise. That changed their energies by +0.02 eV at +3, −0.04 eV at +2, −0.01 eV at +1, 0.00 eV at 0 and −0.01 eV at −1. HSE06 wasn't run in that cell, and its energies at those charges are given the same changes.", "As the Fermi level rises through the gap, the defect's charge goes from +3 to +2, then +1, then 0, then −1. (+3/+2) lies 1.73 eV above the valence-band top and 3.78 eV below the conduction-band bottom. (+2/+1) lies 1.79 eV above the valence-band top and 3.72 eV below the conduction-band bottom. (+1/0) lies 1.98 eV above the valence-band top and 3.52 eV below the conduction-band bottom. (0/−1) lies 2.18 eV above the valence-band top and 3.32 eV below the conduction-band bottom.", "Counting from the valence-band top, the study from r²SCAN's energies, in HSE06's gap of 5.50 eV on r²SCAN's structure, has (+3/+2) at 1.52 eV; (+2/0) at 1.73 eV; (0/−1) at 2.21 eV.", "At a charge of −1, it has 3 Zr at 2.00 to 2.08 Å, where O had 3 Zr at 2.04 to 2.16 Å. At a charge of 0, with one unpaired electron and 73% of the atoms' spin on one N, it has 3 Zr at 2.11 to 2.20 Å, where O had 3 Zr at 2.04 to 2.16 Å. At a charge of +1, it has 1 O at 1.50 Å and 3 Zr at 2.16 to 2.27 Å, where O had 3 Zr at 2.04 to 2.16 Å, and lies 0.4 Å off the site, and one O atom has moved 0.9 Å towards the defect's site. At a charge of +2, with one unpaired electron and 70% of the atoms' spin on one N, it has 1 O at 1.38 Å and 2 Zr at 2.11 to 2.21 Å, where O had 3 Zr at 2.04 to 2.16 Å, and lies 1.0 Å off the site. At a charge of +3, it has 2 O at 1.44 Å and 2 Zr at 2.18 to 2.20 Å, where O had 3 Zr at 2.04 to 2.16 Å, and lies 1.5 Å off the site.", "The defect's own relaxation in HSE06 gained 0.02 eV at +3, 0.02 eV at +2, 0.01 eV at +1, 0.01 eV at 0 and 0.00 eV at −1.", "At a charge of 0 the defect can capture an electron from the conduction-band bottom, which frees 3.32 eV. The atoms then move, by 2.3 amu^½ Å in mass-weighted distance, and give 1.20 eV to phonons, so the emission peaks at 2.12 eV. Of that relaxation, 0.33 eV is the correction for the cell's size, mostly for the ions' polarisation beyond it. The motion and its forces are only those within the cell. By the forces that set off that motion, the phonons' mean energy is 55 meV, and so the Huang–Rhys factor is 22. That makes the band 0.61 eV wide at half its height in the cold, and 0.68 eV at 300 K. The two states' parabolas cross 0.94 eV up, which is the classical barrier to capture without light. Any error in HSE06's gap passes into these energies. Stiff modes rule the phonons' mean energy, so the Huang–Rhys factor is a lower bound. In our one test, HSE06 put the emission of C in GaN 0.6 eV too low.", "The levels on the other site are only for information, and are from r²SCAN's energies in the first supercell, counted from HSE06's valence-band top. On O2 it costs 0.36 eV less in mid-gap, and has (+3/−1) at 1.66 eV.", "No charge more positive than +3 was calculated, though it may reach one, so a level may be missing. Only the nearest neighbours are listed, so longer bonds may be left out. An element's sites are numbered in the order in which the structure lists them.", "The charges +2, +1 and 0 are stable by 0.10 eV at most, which is within this method's error, so they may not all be stable. HSE06 often makes so wide a gap too narrow, by a few tenths of an eV or, in the widest, by over 2 eV, so levels may lie further from one edge or both than is given, and one just inside the true gap may be missed.", "The remaining notes are on the crystal's structure and ground state.", "The crystal lies 17 meV per atom above another structure of this formula, a measured one (COD 2300296) in space group P2_1/c."]}, "run_times": {"this_property": ["Our DFT code, r²SCAN single point (12 atoms, 72 k-points): 4 s on 4 vCPUs (AMD EPYC).", "Our DFT code, HSE06 single point with band energies (12 atoms, 36 k-points, bands at 8 k-points): 55 s on 16 vCPUs (Intel Xeon).", "Our DFT code, r²SCAN single point with band energies (12 atoms, 128 k-points, bands at 4 k-points): 6 s on 4 vCPUs (AMD EPYC).", "Our DFT code, r²SCAN DFPT Γ-point phonons, permittivity and Born charges with their ground state (12 atoms, 72 k-points, further k-points of its own for the field's response): 13 s on 16 vCPUs (AMD EPYC).", "pydefect, finite-size charge corrections, 76 runs: 2 to 3 s each on 4 vCPUs (AMD EPYC), summing to 3.2 min.", "Its runs, timed or not, include those on the perfect crystal, and the semilocal search for the defect's structures."]}}